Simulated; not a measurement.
{"material": "amorphous C₄₂B₃₃H₂₅ at 2.004 g/cm³", "nominal_atomic_percent": {"B": 33.0, "C": 42.0, "H": 25.0}, "how_its_cells_were_made": "Learned potentials (NEPs) cooled 6 melts of about 121 atoms (starting temperature 3400 to 4000 K) at 7.5 to 560 K/ps, at the stated density. Of several coolings of each, the amorphous one of lowest energy was annealed by the learned potential PET-MAD. The amorphous ones were 6 from NEP89. VASP, in r²SCAN+rVV10 without spin, then relaxed each glass's atoms at 0 K. Springs hindered gas molecules from forming while it was hot. The density is an input. So fast a quench leaves far more dangling bonds than a real film has, and the composition may really crystallise or unmix.", "cell": "Number 4 of 6. One cell's values scatter about the glass's.", "atoms_in_the_cell": {"B": 39, "C": 51, "H": 31}, "structure": {"method": "A learned potential's quench, last relaxed in r²SCAN+rVV10 by our DFT code.", "cubic_cell_side_angstrom": 9.593, "positions_angstrom": {"B": [[6.78, 1.63, 7.9], [2.6, 7.25, 4.74], [7.98, 7.21, 0.18], [2.62, 5.53, 6.49], [7.05, 8.33, 2.77], [3.86, 2.75, 4.95], [8.6, 9.13, 2.51], [9.12, 3.43, 6.9], [0.39, 7.35, 3.86], [8.08, 4.75, 6.69], [3.15, 5.95, 2.25], [4.64, 5.4, 3.23], [3.58, 1.52, 3.14], [3.07, 8.46, 2.18], [9.06, 0.51, 4.23], [4.21, 0.76, 6.9], [8.86, 5.24, 2.99], [4.28, 0.17, 2.0], [6.11, 3.12, 2.48], [2.22, 4.56, 1.9], [6.53, 6.77, 2.08], [8.39, 7.47, 1.92], [4.5, 8.59, 3.21], [3.83, 9.41, 4.65], [7.31, 3.22, 7.21], [2.74, 0.94, 1.66], [8.88, 8.77, 0.78], [1.3, 6.31, 1.6], [1.15, 7.46, 6.49], [1.67, 9.43, 3.46], [5.1, 2.95, 8.92], [4.28, 4.81, 1.6], [7.4, 3.49, 0.14], [6.15, 5.95, 4.96], [1.25, 2.3, 5.06], [9.57, 4.48, 5.5], [6.28, 2.07, 6.16], [6.28, 1.14, 3.55], [6.47, 3.46, 5.07]], "C": [[1.41, 4.94, 0.59], [4.54, 1.86, 0.27], [0.03, 6.55, 2.57], [6.73, 0.43, 1.12], [3.7, 3.03, 3.38], [2.59, 7.23, 1.41], [4.76, 0.56, 3.61], [3.91, 9.04, 6.16], [1.3, 2.48, 3.46], [2.28, 3.63, 3.19], [1.96, 1.23, 2.95], [3.48, 5.54, 4.19], [7.43, 3.23, 1.73], [8.56, 4.57, 0.29], [8.4, 5.88, 9.05], [1.94, 6.58, 7.47], [8.23, 4.52, 1.79], [3.2, 1.85, 0.53], [0.17, 8.95, 3.75], [4.95, 5.54, 0.42], [1.12, 6.79, 5.08], [2.9, 8.44, 3.8], [2.61, 2.32, 5.78], [0.32, 4.33, 9.44], [5.25, 0.61, 0.82], [6.19, 8.99, 6.59], [7.05, 1.97, 4.68], [5.77, 7.74, 3.26], [7.79, 0.16, 0.17], [2.25, 4.8, 4.17], [5.07, 6.7, 5.91], [1.38, 5.21, 5.26], [0.56, 8.85, 6.84], [5.76, 0.77, 7.0], [6.47, 7.37, 9.26], [7.19, 4.83, 5.28], [0.54, 3.49, 8.22], [8.47, 1.78, 4.82], [3.64, 6.34, 5.43], [6.56, 3.14, 8.54], [4.79, 3.83, 2.71], [8.22, 5.88, 7.71], [7.87, 0.74, 8.54], [5.86, 6.51, 0.7], [8.48, 5.11, 4.52], [9.42, 2.47, 5.63], [5.17, 8.2, 6.19], [5.12, 3.17, 5.7], [3.0, 1.71, 7.14], [7.19, 0.35, 2.48], [5.92, 6.28, 3.44]], "H": [[5.82, 1.94, 2.57], [6.08, 8.37, 9.31], [5.05, 9.51, 9.59], [2.64, 7.15, 8.1], [8.67, 6.15, 4.84], [8.77, 0.53, 7.98], [4.29, 3.66, 8.44], [8.08, 2.36, 1.89], [4.55, 5.52, 9.0], [1.2, 6.17, 8.16], [2.17, 1.15, 7.59], [7.22, 8.66, 6.65], [5.15, 6.22, 6.9], [0.66, 9.05, 7.91], [3.21, 2.53, 7.8], [0.47, 2.47, 8.65], [4.81, 3.89, 6.46], [8.02, 6.87, 7.3], [0.32, 2.68, 3.02], [2.25, 5.11, 9.5], [2.43, 3.39, 6.06], [3.15, 4.56, 6.98], [7.42, 5.27, 1.89], [2.58, 2.62, 0.09], [1.57, 3.61, 7.89], [1.03, 0.08, 6.3], [3.01, 7.16, 0.4], [3.01, 8.54, 6.49], [6.27, 7.01, 8.26], [9.1, 8.9, 6.56], [0.43, 8.74, 0.4]]}}, "density": {"method": "It's an input.", "g_per_cm3": 2.0}, "pressure": {"method": "The static pressure at that density, in r²SCAN+rVV10 by our DFT code.", "known_error": "It was within 1.5 GPa of VASP's in 19 films. It depends on the quench, and isn't a prediction of a deposited film's stress.", "gpa": 4.9}, "thermal_conductivity": {"method": "Calculated by the harmonic theory of Allen and Feldman, in r²SCAN+rVV10 without spin, by our plane-wave PAW DFT code. That relaxed the cell's atoms again at its volume, to 0.003 eV/Å, and found its force constants by perturbation theory, at 500 eV and the k-point (¼, ¼, ¼). They were interpolated to 4×4×4 wavevectors. The long-ranged forces of the Born charges are left out in this cell, and the levels there are smeared by 0.05 eV. A mode's diffusivity sums its couplings to the others by the heat flux, and we gave that sum's delta function a Gaussian's standard deviation of 2.3 meV, which is four spacings of the lower half of the modes. The modes have Bose–Einstein statistics, and the structure is frozen at every temperature. Anharmonicity, the long free paths of sound waves, any electrons' heat and a film's interfaces are left out.", "known_error": "It failed its check, and can read far too low. For 17 films of silicon nitride, silicon and carbon at room temperature, it gave a median 0.7 of the measured value, and 0.4 to 1.0 for eight in ten. It told them apart no better than one constant does. Hydrogenated silicon came out at a third of the measured value, and a bulk diamond-like carbon at under a tenth. Three carbon films read 0.8 to 1.5 at room temperature, and 0.4 to 0.9 at 100 K.", "cautions": ["Some of these results are doubtful; see the notes after them."], "at_300_k_w_per_m_k": 1.14, "along_x_y_and_z_at_300_k_w_per_m_k": [1.25, 1.18, 1.01], "by_temperature_w_per_m_k": {"100 K": 0.365, "150 K": 0.608, "200 K": 0.823, "250 K": 1.0, "300 K": 1.14, "400 K": 1.35, "500 K": 1.48, "600 K": 1.56}, "notes_on_the_results": {"cautions": ["In this cell, halving or doubling the Gaussian changes the value at 100 K by 14%.", "Its response to a field was very uneven, or off by over 10% by the program's estimate, so it was run again without the field."]}}, "run_times": ["r²SCAN+rVV10 relaxation, perturbation theory with a field and Allen–Feldman sums in our DFT code (121 atoms): 522 s on 16 vCPUs (AMD EPYC).", "r²SCAN+rVV10 relaxation, perturbation theory and Allen–Feldman sums in our DFT code (121 atoms): 250 s on 16 vCPUs (AMD EPYC)."]}